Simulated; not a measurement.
{"material": "AgMg(110) on Zr-ended Zr₂SnC(0001) (211 MAX structure)", "family": "metal films on conducting carbides and nitrides", "design": {"metal": "AgMg(110)", "substrate": "Zr2SnC(0001):Zr"}, "interface": "AgMg(110) on Zr-ended Zr₂SnC(0001) (211 MAX structure)", "metal_structure": "caesium chloride", "model": "A clean film on a clean face, at 0 K. It is strained to a common cell with at least six of its atoms to a layer, and never to a smaller one or a multiple of that, even where the two lattices match, so it usually meets the face at many different sites. The work of adhesion is the work to part them, or twice the metal's surface energy if that is less. The contact angle follows from it by the Young–Dupré equation.", "method": "r²SCAN+rVV10 with PAW at 450 eV, in the DFT code. The learned potential PET-MAD searched for the face's reconstruction and the film's placing, and DFT relaxed the lowest that it found, with the ceramic's lower half held and the film's outer layers rigid. There is no dipole correction. Each material's crystal and surface energy, and an insulator's band edges, were calculated once beforehand, and aren't among this design's timed runs.", "check_against_measurements": {"summary": "The work of adhesion was compared with published wetting, mostly read at second hand (Samsonov 1980, Xiao 1996, Nicholas 1998, Frage 2002, and others). Nearly all is of liquid drops, whose works were divided by 0.78, the median ratio of the liquids' measured tensions to the calculated surface energies. Only six pairs on these crystals were scored, too few for a verdict. Changes between Ag, Cu, Co and Ni on TiN were 0.89 J/m² off, against 1.68 for predicting none. The one change of substrate was 2.7 J/m² off, against a single doubtful angle for Co on ZrN, so the least change is supported only for a change of metal. On TiN and TiC, Ag, Cu, Co and Sn came out 0.5 to 1.2 J/m² too high. Pairs that reacted in the laboratory or were disputed were left out, though some are allowed here, such as Co on TiC. The angle was not scored, and the height is unchecked. Those six are all on the rock salt structure. Two that were found later, Cu on Mo₂C and Ag on Ti₂SnC, were missed by 0.1 and 0.2 J/m². The second was calculated to wet fully, so its value is just twice silver's surface energy. The other structures are unchecked, as are films of Sb, Bi and compounds.", "properties": {"work of adhesion": {"bar": "missed, with an error in a change of 1.30 J/m² where at most 0.45 was allowed, on 4 independent changes where 8 were needed", "least_change_taken_as_resolved": "1.5 J/m²"}}}, "warnings": ["This face's ending names its highest atoms, or an ionic crystal's highest cation, which needn't make up its whole outer plane.", "The film is perfectly ordered, and none of its elements is let gather at a face. Its contact angle is only formal."], "caution": "Some of these results are doubtful; see the notes after them.", "work_of_adhesion_J_per_m2": 2.18, "work_to_part_J_per_m2": 2.75, "work_to_part_before_sides_relax_J_per_m2": 2.96, "work_to_part_by_PET_MAD_J_per_m2": 2.42, "given_back_as_sides_relax_J_per_m2": {"film": 0.2, "ceramic": 0.01}, "contact_angle_degrees": 0, "metal_surface_energy_J_per_m2": 1.09, "ceramic_surface_energy_mean_of_both_faces_J_per_m2": 2.14, "first_layer_above_highest_ceramic_atom_angstrom": 2.56, "first_layer_to_nearest_ceramic_atom": {"Ag–Sn": {"least_angstrom": 7.55, "mean_angstrom": 7.57, "film_atoms": 6, "film_atoms_near_the_least": 6, "near_means_within_angstrom": 0.35}, "Ag–Zr": {"least_angstrom": 2.86, "mean_angstrom": 2.92, "film_atoms": 6, "film_atoms_near_the_least": 6, "near_means_within_angstrom": 0.35}, "Ag–C": {"least_angstrom": 3.71, "mean_angstrom": 3.93, "film_atoms": 6, "film_atoms_near_the_least": 5, "near_means_within_angstrom": 0.35}, "Mg–Sn": {"least_angstrom": 7.68, "mean_angstrom": 7.73, "film_atoms": 6, "film_atoms_near_the_least": 6, "near_means_within_angstrom": 0.35}, "Mg–Zr": {"least_angstrom": 3.01, "mean_angstrom": 3.09, "film_atoms": 6, "film_atoms_near_the_least": 6, "near_means_within_angstrom": 0.35}, "Mg–C": {"least_angstrom": 3.9, "mean_angstrom": 4.08, "film_atoms": 6, "film_atoms_near_the_least": 6, "near_means_within_angstrom": 0.35}}, "in_the_top_angstrom_of_a_cell_of_the_bare_face": "1 Zr", "area_angstrom2": 98.1, "film_principal_strains": [0.0448, 0.0237], "angle_as_laid_between_film_shortest_in_plane_bond_and_face_shortest_repeat_degrees": 19.1, "k_mesh": [4, 2, 1], "crystals": ["Zr₂SnC is indexed in P63/mmc, with a = 3.366 Å, c = 14.620 Å, as DFT relaxed it. It started from the Materials Project's entry mp-4613, which PET-MAD relaxed first.", "AgMg is indexed in Pm-3m, with a = 3.288 Å, as DFT relaxed it. It started from the Crystallography Open Database's entry 1509456, which PET-MAD relaxed first."], "structure_relaxed_by_PET_MAD": {"cell_angstrom": [[-5.048, 2.915, 0.0], [-8.414, -14.573, 0.0], [0.0, 0.0, 32.948]], "elements": ["Sn", "Sn", "Sn", "Sn", "Sn", "Sn", "Sn", "Sn", "Sn", "Sn", "Zr", "Zr", "Zr", "Zr", "Zr", "Zr", "Zr", "Zr", "Zr", "Zr", "C", "C", "C", "C", "C", "C", "C", "C", "C", "C", "Zr", "Zr", "Zr", "Zr", "Zr", "Zr", "Zr", "Zr", "Zr", "Zr", "Sn", "Sn", "Sn", "Sn", "Sn", "Sn", "Sn", "Sn", "Sn", "Sn", "Zr", "Zr", "Zr", "Zr", "Zr", "Zr", "Zr", "Zr", "Zr", "Zr", "C", "C", "C", "C", "C", "C", "C", "C", "C", "C", "Zr", "Zr", "Zr", "Zr", "Zr", "Zr", "Zr", "Zr", "Zr", "Zr", "Mg", "Mg", "Mg", "Mg", "Mg", "Mg", "Ag", "Ag", "Ag", "Ag", "Ag", "Ag", "Mg", "Mg", "Mg", "Mg", "Mg", "Mg", "Ag", "Ag", "Ag", "Ag", "Ag", "Ag", "Mg", "Mg", "Mg", "Mg", "Mg", "Mg", "Ag", "Ag", "Ag", "Ag", "Ag", "Ag", "Mg", "Mg", "Mg", "Mg", "Mg", "Mg", "Ag", "Ag", "Ag", "Ag", "Ag", "Ag"], "positions_angstrom": [[-10.097, -9.714, 5.5], [-8.414, -12.629, 5.5], [-8.414, -6.799, 5.5], [-6.731, -9.714, 5.5], [-6.731, -3.885, 5.5], [-5.049, -6.799, 5.5], [-5.049, -0.97, 5.5], [-3.366, -3.885, 5.5], [-11.78, -12.629, 5.5], [-1.683, -0.97, 5.5], [-8.414, -10.687, 8.073], [-11.779, -10.687, 8.073], [-6.731, -7.773, 8.073], [-10.096, -7.773, 8.073], [-5.048, -4.858, 8.073], [-8.414, -4.858, 8.073], [-3.365, -1.944, 8.073], [-6.731, -1.944, 8.073], [-1.683, 0.971, 8.073], [-5.048, 0.971, 8.073], [-6.731, -11.658, 9.316], [-10.097, -11.658, 9.316], [-5.048, -8.744, 9.316], [-8.414, -8.744, 9.316], [-3.366, -5.829, 9.316], [-6.731, -5.829, 9.316], [-1.683, -2.914, 9.316], [-5.048, -2.914, 9.316], [-0.0, 0.0, 9.316], [-3.366, 0.0, 9.316], [-10.096, -9.715, 10.563], [-8.414, -12.63, 10.563], [-8.414, -6.801, 10.563], [-6.731, -9.715, 10.563], [-6.731, -3.886, 10.563], [-5.048, -6.801, 10.563], [-5.048, -0.972, 10.563], [-3.366, -3.886, 10.563], [-3.366, 1.943, 10.563], [-1.683, -0.972, 10.563], [-8.415, -10.698, 12.993], [-11.773, -10.695, 12.993], [-6.731, -7.788, 12.983], [-10.099, -7.783, 12.988], [-5.029, -4.869, 12.977], [-8.402, -4.87, 12.977], [-3.354, -1.941, 12.989], [-6.712, -1.95, 12.982], [-1.673, 0.961, 12.993], [-5.042, 0.964, 12.993], [-10.105, -9.708, 15.431], [-8.413, -12.631, 15.436], [-8.423, -6.792, 15.405], [-6.749, -9.714, 15.423], [-6.714, -3.896, 15.397], [-5.047, -6.805, 15.397], [-5.042, -0.972, 15.43], [-3.349, -3.881, 15.408], [-3.362, 1.941, 15.433], [-1.677, -0.972, 15.432], [-11.784, -8.738, 16.674], [-10.094, -11.662, 16.644], [-10.108, -5.814, 16.634], [-8.432, -8.743, 16.661], [-8.399, -2.929, 16.602], [-6.726, -5.83, 16.626], [-6.732, -0.018, 16.659], [-5.024, -2.925, 16.64], [-5.04, 2.913, 16.665], [-3.365, 0.001, 16.657], [-8.435, -10.699, 17.932], [-11.755, -10.684, 17.921], [-6.77, -7.745, 17.878], [-10.092, -7.706, 17.89], [-5.002, -4.879, 17.864], [-8.406, -4.853, 17.904], [-3.342, -1.925, 17.929], [-6.734, -2.009, 17.875], [-1.68, 0.964, 17.929], [-5.068, 0.972, 17.92], [-6.63, 2.023, 20.579], [-15.203, -8.873, 20.597], [-6.156, -0.967, 20.63], [-10.358, -4.994, 20.567], [-11.455, -1.828, 20.562], [-10.529, -8.833, 20.632], [-9.21, -0.084, 20.466], [-8.804, 3.764, 20.494], [-8.486, -2.852, 20.367], [-12.492, -6.8, 20.441], [-13.347, -4.0, 20.345], [-13.028, -10.575, 20.499], [-8.919, 1.895, 22.802], [-4.17, 2.408, 22.849], [-8.644, -1.487, 22.856], [-13.105, -5.372, 22.835], [-8.369, -4.881, 22.877], [-12.863, -8.74, 22.795], [-6.378, 0.488, 22.968], [-6.697, 3.862, 22.816], [-11.186, -0.026, 22.798], [-10.565, -6.842, 22.793], [-10.882, -3.409, 22.874], [-15.409, -7.34, 22.982], [-6.54, 2.16, 25.124], [-15.234, -9.013, 25.124], [-6.259, -1.241, 25.124], [-10.747, -5.127, 25.124], [-11.027, -1.727, 25.124], [-10.466, -8.527, 25.124], [-8.784, 0.216, 25.124], [-9.064, 3.617, 25.124], [-8.503, -3.184, 25.124], [-12.99, -7.07, 25.124], [-13.271, -3.67, 25.124], [-12.71, -10.47, 25.124], [-8.924, 1.917, 27.448], [-4.156, 2.402, 27.448], [-8.643, -1.484, 27.448], [-13.131, -5.37, 27.448], [-8.363, -4.884, 27.448], [-12.85, -8.77, 27.448], [-6.4, 0.459, 27.448], [-6.68, 3.86, 27.448], [-11.167, -0.026, 27.448], [-10.606, -6.827, 27.448], [-10.887, -3.427, 27.448], [-15.374, -7.313, 27.448]]}, "structure_relaxed_by_DFT": {"cell_angstrom": [[-5.048, 2.915, 0.0], [-8.414, -14.573, 0.0], [0.0, 0.0, 32.948]], "elements": ["Sn", "Sn", "Sn", "Sn", "Sn", "Sn", "Sn", "Sn", "Sn", "Sn", "Zr", "Zr", "Zr", "Zr", "Zr", "Zr", "Zr", "Zr", "Zr", "Zr", "C", "C", "C", "C", "C", "C", "C", "C", "C", "C", "Zr", "Zr", "Zr", "Zr", "Zr", "Zr", "Zr", "Zr", "Zr", "Zr", "Sn", "Sn", "Sn", "Sn", "Sn", "Sn", "Sn", "Sn", "Sn", "Sn", "Zr", "Zr", "Zr", "Zr", "Zr", "Zr", "Zr", "Zr", "Zr", "Zr", "C", "C", "C", "C", "C", "C", "C", "C", "C", "C", "Zr", "Zr", "Zr", "Zr", "Zr", "Zr", "Zr", "Zr", "Zr", "Zr", "Mg", "Mg", "Mg", "Mg", "Mg", "Mg", "Ag", "Ag", "Ag", "Ag", "Ag", "Ag", "Mg", "Mg", "Mg", "Mg", "Mg", "Mg", "Ag", "Ag", "Ag", "Ag", "Ag", "Ag", "Mg", "Mg", "Mg", "Mg", "Mg", "Mg", "Ag", "Ag", "Ag", "Ag", "Ag", "Ag", "Mg", "Mg", "Mg", "Mg", "Mg", "Mg", "Ag", "Ag", "Ag", "Ag", "Ag", "Ag"], "positions_angstrom": [[-10.097, -9.714, 5.5], [-8.414, -12.629, 5.5], [-8.414, -6.799, 5.5], [-6.731, -9.714, 5.5], [-6.731, -3.885, 5.5], [-5.049, -6.799, 5.5], [-5.049, -0.97, 5.5], [-3.366, -3.885, 5.5], [-11.78, -12.629, 5.5], [-1.683, -0.97, 5.5], [-8.414, -10.687, 8.073], [-11.779, -10.687, 8.073], [-6.731, -7.773, 8.073], [-10.096, -7.773, 8.073], [-5.048, -4.858, 8.073], [-8.414, -4.858, 8.073], [-3.365, -1.944, 8.073], [-6.731, -1.944, 8.073], [-1.683, 0.971, 8.073], [-5.048, 0.971, 8.073], [-6.731, -11.658, 9.316], [-10.097, -11.658, 9.316], [-5.048, -8.744, 9.316], [-8.414, -8.744, 9.316], [-3.366, -5.829, 9.316], [-6.731, -5.829, 9.316], [-1.683, -2.914, 9.316], [-5.048, -2.914, 9.316], [-0.0, 0.0, 9.316], [-3.366, 0.0, 9.316], [-10.096, -9.715, 10.563], [-8.414, -12.63, 10.563], [-8.414, -6.801, 10.563], [-6.731, -9.715, 10.563], [-6.731, -3.886, 10.563], [-5.048, -6.801, 10.563], [-5.048, -0.972, 10.563], [-3.366, -3.886, 10.563], [-3.366, 1.943, 10.563], [-1.683, -0.972, 10.563], [-8.432, -10.68, 12.985], [-11.786, -10.68, 12.984], [-6.741, -7.776, 12.971], [-10.114, -7.771, 12.98], [-5.045, -4.85, 12.966], [-8.414, -4.857, 12.968], [-3.364, -1.931, 12.98], [-6.727, -1.935, 12.973], [-1.686, 0.976, 12.984], [-5.052, 0.979, 12.982], [-10.113, -9.706, 15.428], [-8.42, -12.629, 15.428], [-8.429, -6.797, 15.393], [-6.761, -9.717, 15.417], [-6.721, -3.898, 15.384], [-5.054, -6.808, 15.384], [-5.048, -0.973, 15.421], [-3.353, -3.877, 15.404], [-3.37, 1.942, 15.423], [-1.684, -0.974, 15.42], [-11.797, -8.733, 16.69], [-10.103, -11.662, 16.661], [-10.116, -5.813, 16.637], [-8.441, -8.741, 16.67], [-8.406, -2.927, 16.608], [-6.726, -5.83, 16.625], [-6.738, -0.018, 16.672], [-5.028, -2.922, 16.648], [-5.043, 2.914, 16.674], [-3.374, 0.0, 16.667], [-8.451, -10.695, 17.929], [-11.764, -10.681, 17.903], [-6.776, -7.75, 17.862], [-10.107, -7.694, 17.881], [-5.014, -4.879, 17.845], [-8.407, -4.862, 17.874], [-3.346, -1.92, 17.919], [-6.736, -2.018, 17.865], [-1.685, 0.96, 17.902], [-5.072, 0.97, 17.896], [-6.577, 2.058, 20.542], [-15.289, -8.925, 20.557], [-6.173, -0.958, 20.625], [-10.319, -4.979, 20.529], [-11.493, -1.769, 20.52], [-10.425, -8.868, 20.631], [-9.236, -0.078, 20.439], [-8.831, 3.67, 20.465], [-8.531, -2.833, 20.319], [-12.376, -6.798, 20.39], [-13.298, -3.981, 20.335], [-13.031, -10.479, 20.461], [-8.894, 1.882, 22.737], [-4.181, 2.416, 22.763], [-8.633, -1.482, 22.804], [-13.091, -5.388, 22.784], [-8.369, -4.876, 22.824], [-12.87, -8.714, 22.714], [-6.346, 0.507, 22.905], [-6.7, 3.869, 22.785], [-11.173, -0.013, 22.763], [-10.538, -6.846, 22.746], [-10.893, -3.396, 22.8], [-15.437, -7.369, 22.924], [-6.542, 2.163, 25.042], [-15.236, -9.01, 25.042], [-6.261, -1.238, 25.042], [-10.748, -5.124, 25.042], [-11.029, -1.723, 25.042], [-10.468, -8.524, 25.042], [-8.785, 0.22, 25.043], [-9.066, 3.62, 25.043], [-8.505, -3.181, 25.043], [-12.992, -7.067, 25.043], [-13.273, -3.666, 25.043], [-12.712, -10.467, 25.043], [-8.926, 1.92, 27.367], [-4.158, 2.406, 27.367], [-8.645, -1.48, 27.367], [-13.132, -5.367, 27.367], [-8.365, -4.881, 27.367], [-12.852, -8.767, 27.367], [-6.401, 0.463, 27.367], [-6.682, 3.863, 27.367], [-11.169, -0.023, 27.367], [-10.608, -6.824, 27.367], [-10.889, -3.424, 27.367], [-15.376, -7.31, 27.367]]}, "work_of_adhesion_is_capped": "The calculated work to part is larger than the metal's own work of cohesion, so the work of adhesion is the latter. The work to part is the interface's, and a margin of under about 0.1 J/m² doesn't settle which would break first.", "notes_on_the_results": {"known_limit": "The work to part is the strained film's, while the metal's surface energy is the unstrained one. The contact angle, the cap on the work of adhesion and any interface energy therefore mix the two, and may be biased where the strain changes the film's area by over 5%, as it does in this cell. The size of that bias wasn't calculated. "}, "run_times": ["search of a film's placings with PET-MAD (128 atoms): 79 s on 16 vCPUs (AMD EPYC).", "r²SCAN+rVV10 relaxation of a slab, 5 runs (48 to 128 atoms): 50 to 777 s each on 16 vCPUs (Intel Xeon)."]}